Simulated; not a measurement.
{"formula": "TmTe2", "space_group": "P4/nmm", "property": "electric field gradients and quadrupole couplings", "method": {"name": "r²SCAN+rVV10", "program": "our DFT code", "known_error": "In our tests on 74 crystals, 83 quadrupole couplings of various elements lay typically 10% from the measured ones, and within 25% four times in five, though small ones can be far off."}, "notes": ["The gradients are for atoms at rest. Vzz is the tensor's principal value of largest size. A site's number counts its element's sites in the structure's order.", "Spin–orbit coupling is left out, which can move the gradients at and beside Te. In our tests it moved some heavy elements' by next to nothing, and Bi's in Bi₂Se₃ by over half.", "In our tests on five metals of lanthanides with 4f in the core, each relaxed in both codes, our DFT code's and VASP's gradients at atoms other than the lanthanide and Pt differed by up to a quarter, and small ones and their asymmetries by more.", "The remaining notes are on the crystal's structure and ground state.", "Tm is calculated as trivalent, with its 4f electrons held in the core, so their moment and levels are left out. Its PAW file is pslibrary's, regenerated with an added f projector that was set by agreement with VASP.", "The ground state's values with spin–orbit coupling are our DFT code's without it, plus the changes that VASP finds in r²SCAN, since our DFT code can't add it with our PAW files that hold 4f electrons in the core."], "structure": {"origin_choice": 2, "cell": {"a": 4.392, "c": 8.703}, "sites": [["Tm", "2c", 0.25, 0.25, 0.2707], ["Te", "2a", 0.75, 0.25, 0], ["Te", "2c", 0.25, 0.25, 0.6281]], "relaxed_in": "r²SCAN+rVV10", "starting_structure": "a calculated one from the Materials Project"}, "values": {"sites": {"Tm": {"Vzz_1e21_V_per_m2": null}, "Te1": {"Vzz_1e21_V_per_m2": -28.8, "asymmetry": 0.0, "Vzz_axis": "along c"}, "Te2": {"Vzz_1e21_V_per_m2": -8.72, "asymmetry": 0.0, "Vzz_axis": "along c (towards a neighbouring Tm)"}}}, "ground_state": {"method": "r²SCAN+rVV10", "program": "our DFT code", "energy_above_hull_meV_per_atom": 74, "magnetic_order_without_4f_moments": "none"}, "notes_on_the_results": {"notes": ["In 10²¹ V/m², Vzz comes out as −7.41 (asymmetry 0.00) at Tm. That isn't given as a value, since the 4f electrons are frozen as a round shell, which leaves out their own gradient.", "By Löwdin's projections, Te1's p orbital along the axis of Vzz holds 1.56 electrons, and the two across it 1.32 each on average; Te2's p orbital along the axis of Vzz holds 1.57 electrons, and the two across it 1.52 each on average. These counts move charge from anions to cations, so they compare only between sites with like neighbours, and to about 0.03 electron. In our tests such counts followed large changes of a gradient, but not always those of about 10%."]}, "run_times": {"this_property": ["Our DFT code, r²SCAN+rVV10 single point with electric field gradients (6 atoms, 2,366 k-points): 9 s on 16 vCPUs (AMD EPYC).", "Our DFT code, r²SCAN+rVV10 single point with electric field gradients (6 atoms, 1,152 k-points): 23 s on 4 vCPUs (AMD EPYC).", "Our DFT code, r²SCAN+rVV10 single point (6 atoms, 512 k-points): 18 s on 4 vCPUs (AMD EPYC).", "Together these used 5.1 vCPU-minutes."]}}